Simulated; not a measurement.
{"material": "amorphous Al₄₂Te₅₈ oxide", "nominal_atomic_percent": {"Al": 15.05, "O": 64.16, "Te": 20.79}, "how_its_cells_were_made": "The learned potential PET-MAD-S 1.6 cooled 6 melts of about 101 atoms (starting temperature 3000 to 3600 K) at 65 to 80 K/ps, with its pressure corrected to DFT's, to 45% of their starting temperature, and then to 300 K in a few ps. VASP, in r²SCAN+rVV10 without spin, then relaxed each glass's atoms and volume at 0 K. Springs kept the hot anions from pairing. So fast a quench leaves more disorder than a real glass has, and the composition may really crystallise or unmix.", "cell": "Number 3 of 6. One cell's values scatter about the glass's.", "atoms_in_the_cell": {"Al": 16, "O": 66, "Te": 21}, "structure": {"method": "A learned potential's quench, last relaxed in r²SCAN+rVV10 by our DFT code.", "cubic_cell_side_angstrom": 11.536, "positions_angstrom": {"Al": [[8.73, 2.57, 6.21], [8.27, 5.46, 7.8], [4.23, 2.34, 2.98], [5.68, 11.15, 2.84], [7.08, 4.16, 10.73], [3.12, 0.3, 4.77], [3.51, 8.85, 3.47], [11.16, 1.06, 5.19], [2.41, 6.51, 10.03], [11.16, 2.0, 8.16], [10.08, 0.43, 10.47], [8.86, 6.26, 10.52], [5.92, 8.19, 1.92], [3.17, 2.12, 7.33], [1.7, 9.29, 8.64], [1.77, 0.94, 9.39]], "O": [[2.76, 2.82, 3.85], [8.13, 4.03, 6.87], [0.63, 6.13, 9.48], [8.9, 4.5, 11.28], [2.92, 10.1, 4.54], [6.53, 8.34, 5.17], [9.12, 1.53, 9.13], [9.05, 7.79, 9.48], [1.27, 0.3, 4.8], [4.35, 0.64, 3.49], [5.29, 3.72, 9.96], [5.18, 11.02, 9.82], [9.98, 5.98, 7.81], [2.82, 5.02, 9.04], [4.85, 6.82, 1.98], [9.87, 8.68, 1.11], [3.63, 2.29, 1.33], [10.4, 6.48, 11.49], [7.22, 11.19, 3.67], [7.27, 6.69, 7.04], [6.17, 0.49, 1.38], [8.45, 0.08, 11.44], [10.97, 10.93, 6.13], [11.08, 11.04, 0.17], [1.81, 5.16, 5.29], [6.24, 1.76, 8.74], [3.54, 1.61, 9.01], [2.68, 8.59, 1.97], [5.66, 3.29, 3.23], [9.19, 9.2, 4.19], [11.01, 3.65, 8.82], [10.38, 2.01, 6.56], [0.37, 9.94, 2.53], [3.46, 11.23, 0.5], [0.03, 2.65, 4.39], [7.06, 5.56, 4.05], [7.72, 7.2, 11.54], [2.35, 10.73, 9.53], [4.25, 6.35, 10.71], [6.19, 8.13, 9.34], [10.44, 4.61, 1.93], [1.84, 1.76, 10.96], [0.1, 8.93, 9.22], [7.79, 1.15, 6.73], [7.68, 5.32, 9.44], [3.97, 6.32, 6.84], [10.02, 2.06, 0.24], [5.08, 9.47, 2.88], [0.26, 7.09, 2.28], [6.31, 4.98, 0.56], [0.93, 2.79, 1.69], [5.92, 9.07, 0.4], [3.21, 7.49, 4.51], [2.71, 8.05, 9.25], [1.93, 6.63, 0.23], [9.75, 0.54, 4.16], [3.71, 1.03, 6.16], [1.45, 1.9, 7.79], [9.49, 10.52, 9.29], [7.44, 7.85, 2.68], [7.09, 2.43, 11.24], [7.74, 9.43, 7.43], [4.08, 3.63, 7.14], [8.07, 2.86, 4.56], [1.74, 9.74, 6.96], [11.5, 0.8, 9.4]], "Te": [[7.68, 0.48, 8.49], [9.98, 6.72, 1.76], [7.36, 8.84, 10.67], [5.03, 1.74, 10.22], [4.52, 5.43, 0.77], [7.83, 1.39, 1.1], [3.54, 5.75, 5.08], [10.0, 8.99, 8.34], [6.54, 3.92, 4.81], [10.3, 10.43, 1.77], [10.68, 3.82, 0.18], [4.54, 5.0, 8.34], [0.89, 9.93, 5.31], [3.89, 10.0, 10.69], [8.54, 10.83, 4.96], [1.12, 3.74, 3.4], [0.17, 5.18, 7.97], [7.97, 7.44, 4.41], [6.28, 8.3, 7.3], [2.09, 1.18, 1.15], [1.19, 8.2, 0.96]]}}, "density": {"method": "The volume that VASP's r²SCAN+rVV10 gave after the learned potential's quench.", "known_error": "It was 4% from the measured density (root mean square) in 45 oxide glasses and dense films.", "g_per_cm3": 4.51}, "thermal_conductivity": {"method": "Calculated by the harmonic theory of Allen and Feldman, in r²SCAN+rVV10 without spin, by our plane-wave PAW DFT code. That relaxed the cell's atoms again at its volume, to 0.003 eV/Å, and found its force constants by perturbation theory, at 500 eV and Γ. They were interpolated to 4×4×4 wavevectors, with the long-ranged forces of the Born charges. A mode's diffusivity sums its couplings to the others by the heat flux, and we gave that sum's delta function a Gaussian's standard deviation of 1.1 meV, which is four spacings of the lower half of the modes. The modes have Bose–Einstein statistics, and the structure is frozen at every temperature. Anharmonicity, the long free paths of sound waves, any electrons' heat and a film's interfaces are left out.", "known_error": "It usually reads low, and it failed its check on films. For about 55 bulk oxide glasses at room temperature, it gave a median 0.8 of the measured value, and 0.65 to 1.1 for eight in ten. About a quarter of those were measured as diffusivities, which we multiplied by our own heat capacities. For 19 oxide and nitride films the median was 0.8 too, but that range was 0.5 to 1.6, and it predicted the changes between one laboratory's films no better than assuming none. In–Zn and In–Ga–Zn oxides read 0.45 to 0.75, and no oxide of Hf or Zr could be checked. Other temperatures are nearly unchecked, and the cold values can be much lower still, as Si₃N₄'s was at 100 K.", "at_300_k_w_per_m_k": 0.603, "along_x_y_and_z_at_300_k_w_per_m_k": [0.565, 0.684, 0.561], "by_temperature_w_per_m_k": {"100 K": 0.333, "150 K": 0.44, "200 K": 0.513, "250 K": 0.565, "300 K": 0.603, "400 K": 0.653, "500 K": 0.681, "600 K": 0.699}}, "dielectric_response": {"method": "Perturbation theory in r²SCAN+rVV10 by our DFT code, on a shifted 2×2×2 mesh, with the ions' part from the harmonic modes at Γ. One soft mode can dominate that part in a cell.", "known_error": "These weren't themselves checked against measurements. In 356 oxide cells both constants were a median 2% above those of a method in VASP, whose static constant erred by about 25% against measured oxides. That one was 1.6 to 1.8 times too high for five of nine films with much La or Zr, and only 0.4 to 0.6 of the four highest measured constants, those of Nb₂O₅, SrTa₂O₆, LaLuO₃ and a bismuth borate.", "electronic_dielectric_constant": 3.57, "static_dielectric_constant": 12.2, "mean_born_charges_e": {"Al": 3.03, "O": -1.94, "Te": 3.77}}, "run_times": ["r²SCAN+rVV10 relaxation, perturbation theory with a field and Allen–Feldman sums in our DFT code (103 atoms): 711 s on 16 vCPUs (AMD EPYC)."]}